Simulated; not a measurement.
{"formula": "CaCu2O3", "space_group": "Pmmn", "property": "vacancy", "of": {"defect": "Cu vacancy", "charge": 0}, "method": {"name": "r²SCAN supercell, relaxed in a fixed cell", "program": "our DFT code", "known_error": "In 25 pure metals the vacancy's energy was 0.3 eV from the measured one on average and up to 1.1 eV off, and five vacancies other than O's in compounds with a gap were 0.2 to 1.1 eV too low; no alloy or metallic compound was checked, and of magnetic compounds only two oxides, whose O vacancies were 0.3 and 0.9 eV too high."}, "notes": ["It is in an antiferromagnetic supercell of 96 atoms that repeats every 10.7 Å.", "In the compound the chemical potential of Cu is at most its element's, and wherever it is lower, the vacancy costs less by as much.", "Only the neutral defect was calculated, though in a crystal with a gap a charged one may cost less.", "The remaining notes are on the crystal's structure and ground state.", "r²SCAN can choose the wrong magnetic order, or give one to a crystal that really has none."], "caution": "Some of these results are doubtful; see the notes after them.", "structure": {"origin_choice": 2, "cell": {"a": 4.046, "b": 10.249, "c": 3.524}, "sites": [["Ca", "2a", 0.25, 0.25, 0.1164], ["Cu", "4e", 0.25, 0.5846, 0.377], ["O", "2b", 0.25, 0.75, 0.1526], ["O", "4e", 0.25, 0.0844, 0.5908]], "relaxed_in": "r²SCAN", "starting_structure": "a calculated one from the Materials Project"}, "values": {"formation_energy_with_its_atom_put_in_its_element_eV": 1.82, "the_same_with_no_atom_moved_eV": 3.35, "element_as": "fcc Cu (space group Fm-3m)", "change_of_net_moment_muB": 1.0}, "ground_state": {"method": "r²SCAN", "program": "our DFT code", "energy_above_hull_meV_per_atom": 36, "magnetic_order": "antiferromagnetic"}, "notes_on_the_results": {"notes": ["Relaxing moves the nearest atoms: 4 O by between 0.10 Å inwards and 0.28 Å outwards. The distances that shorten by 0.4 Å or more, to under 3.6 Å, are 2 Ca–O from 3.28 to 2.78 Å.", "The crystal's gap in r²SCAN is 1.16 eV, and the vacancy leaves 4.0 empty states in it, about 0.6 eV above the valence band.", "Many real oxides, nitrides and halides trap a hole on one or two anions beside a cation's vacancy, and a functional without exact exchange tends to spread it. So such a vacancy's empty levels may lie much deeper in the gap, and nothing here shows that it is a shallow acceptor.", "A learned potential (PET-OMat) gave DFT its first guess. It also pushed the atoms around this vacancy to look for other minima, and the lowest that it reached in that way led DFT to a higher form. From the undistorted crystal, DFT reached the same energy. Four further starting structures for DFT had a new bond between two of the vacancy's anions. Those gave no clearly lower form. Also relaxed: the same site from a pushed guess, 0.63 eV higher (its largest move is Cu's 1.40 Å and its shortest new contact is Ca–O at 2.65 Å); the same site from a starting structure with bonded anions, 3.13 eV higher (its largest move is O's 1.59 Å and its shortest new contact is O–O at 1.48 Å).", "The remaining notes are on the crystal's structure and ground state.", "An estimate puts this formula's other structure higher. It rests on a stored DFT result in VASP's r²SCAN, shifted by a fit to the scale of our DFT code's r²SCAN. Only the shift depends on a structure that a learned potential relaxed.", "Without a U, the gap in r²SCAN of a compound with moments on an open d shell can be several times too narrow."]}, "run_times": {"this_property": ["The learned potential PET-OMat, relaxations of a supercell with a vacancy (95 atoms, 1 defect position): 43 s on 16 vCPUs (Intel Xeon).", "Our DFT code, r²SCAN relaxation in a fixed cell, 8 runs (5 k-points, spin-polarised): from 88 s (95 atoms, 5 steps) to 3.4 min (95 atoms, 10 steps) on 16 vCPUs (AMD EPYC), summing to 18 min.", "Our DFT code, r²SCAN single point, 5 runs (spin-polarised): from 13 s (24 atoms, 80 k-points) to 3.4 min (95 atoms, 20 k-points) on 16 vCPUs (AMD EPYC), summing to 7.0 min.", "Our DFT code, r²SCAN single point (24 atoms, 20 k-points, spin-polarised): 15 s on 4 vCPUs (AMD EPYC).", "Together these used 6.9 vCPU-hours.", "Its runs, timed or not, include those on the perfect crystal, but not any shared ones behind its element's energy."]}}